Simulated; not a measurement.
{"formula": "Ce6Mg23P", "space_group": "Fm-3m", "property": "orbital make-up of the electronic states", "method": {"name": "r²SCAN, with Löwdin's projections of the states", "program": "our DFT code", "known_error": "In our tests on 61 crystals, our DFT code and VASP agreed within 0.05 eV on a centre and 1 point on a share nine times in ten, but another choice of orbitals often changes a share by 10 to 60% of itself, and typically moves a centre by 0.1 eV, or by 0.3 for an early metal's d and 0.7 for a metal's p."}, "notes": ["Our DFT code projects the states on free atoms' orbitals, made orthogonal by Löwdin's method, and our own script averages over energy, so counts and shares are approximate.", "A shell's centre is the mean energy of the middle 80% of its filled states, over all its element's atoms, and its marks are the means around their 10% and 90% points. Its count includes its share of the bonds, so a formally empty shell has one too.", "Energies are from the Fermi level, and states are counted down to −12 eV, or −17 for Ce 5d and P 3p. A shell may have gaps between its marks, so its centre is a mean and needn't be a level. Weight in a distant band can pull a mark far out, and the centre too.", "Densities of states are of both spins, and are converged to about 5%, except beside narrow peaks and in dips. Those at the Fermi level are averaged over about 0.1 eV, so beside a steep edge they take in its tail.", "The d shell of Ce is wide enough to take in part of the neighbours' states, so its weight in the filled states and at the Fermi level can be too high.", "These states are calculated without spin–orbit coupling, which would split Ce 4f.", "The remaining notes are on the crystal's structure and ground state.", "r²SCAN leaves the 4f electron of trivalent Ce at the Fermi level, which can make an insulator a metal. A partly filled 4f shell has several states in r²SCAN, and a calculation can end in one that is up to 0.1 eV per atom above the lowest.", "r²SCAN can give a metal moments that are too large, or that the real one lacks, and can choose the wrong order."], "caution": "Some of these results are doubtful; see the notes after them.", "structure": {"cell": {"a": 14.541}, "sites": [["Ce", "24e", 0.3, 0, 0], ["Mg", "4a", 0, 0, 0], ["Mg", "24d", 0, 0.25, 0.25], ["Mg", "32f", 0.1216, 0.1216, 0.1216], ["Mg", "32f", 0.328, 0.328, 0.328], ["P", "4b", 0.5, 0.5, 0.5]], "relaxed_in": "r²SCAN", "starting_structure": "a measured one from the Crystallography Open Database"}, "values": {"filled_shells": {"Ce 5d": {"electrons_per_atom": 2.8, "centre_eV": -1.36, "lower_mark_eV": -3.5, "upper_mark_eV": -0.2}, "Ce 4f": {"electrons_per_atom": 1.1, "centre_eV": -0.51, "lower_mark_eV": -1.0, "upper_mark_eV": -0.2}, "P 3p": {"electrons_per_atom": 3.7, "centre_eV": -2.77, "lower_mark_eV": -3.3, "upper_mark_eV": -1.8}}, "states_at_the_fermi_level_per_eV_per_atom": 0.6, "mean_states_per_eV_per_atom_in_ranges_from_the_fermi_level": {"−1.5 to 0 eV": 0.7, "−0.3 to 0 eV": 0.7, "0 to 0.3 eV": 0.61, "0 to 1.5 eV": 1.72}, "shares_at_the_fermi_level_percent": {"Ce 5d": 39, "Ce 4f": 13, "the rest": 48}, "states_at_the_fermi_level_per_eV_per_atom_of_its_element": {"Ce 5d": 1.19, "Ce 4f": 0.39, "P 3p": 0.054}}, "ground_state": {"method": "r²SCAN", "program": "our DFT code", "energy_above_hull_meV_per_atom": 0, "magnetic_order": "ferromagnetic", "kind_of_order_is_decided_in_this_method": false}, "notes_on_the_results": {"notes": ["Within 1.5 eV of the Fermi level the density of states, per eV and atom and averaged over about 0.1 eV, is highest (4.04) at +1.45 eV. Within 1.5 eV of the Fermi level it is lowest (0.37) at −1.25 eV.", "The rest of the states lies in shells that aren't named, such as most elements' outer s, or in no orbital, as between the atoms. At the Fermi level it is so large that the named shells are a poor description. Most metals' empty p shells aren't projected on, so their neighbours' counts and shares take in part of that weight.", "The remaining notes are on the crystal's structure and ground state.", "The magnetic order is undecided, since the lowest states are too close to rank with confidence."]}, "run_times": {"this_property": ["Our DFT code, r²SCAN single point with density of states (30 atoms, 5×5×5 k-mesh, 8×8×8 k-mesh for the density of states, spin-polarised): 2.0 min on 16 vCPUs (AMD EPYC)."]}}